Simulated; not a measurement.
{"formula": "NiTe2", "space_group": "P6_3mc", "property": "relaxed structure and formation energy", "method": {"name": "r²SCAN+rVV10", "program": "dft", "known_error": "On layered crystals in our tests, it missed measured formation enthalpies by 0.08 eV per atom and volumes by 1.9% on average. Its competing phases and elements may have used any of our builds. Put on one zero, their energies agreed within 0.13 meV per atom in nine of ten, but about one magnetic run in fifty ended in another state."}, "notes": ["The values with spin–orbit coupling rest on a further run, with no atom moved. All the others leave it out.", "The hull is built from a list of measured and predicted phases of these elements, in the same method. Most of those were relaxed by a learned potential and then loosely by DFT, which in a few left the potential's cell as it was.", "In our tests the cohesive energies of 22 transition metals missed by 0.4 eV per atom on average, and a compound carries its elements' errors in proportion.", "The states at the Fermi level are averaged over about 0.1 eV.", "A label such as Te1 counts that element's sites, in the structure's order.", "The formation energy is relative to ferromagnetic fcc Ni and trigonal Te."], "structure": {"cell": {"a": 3.812, "c": 11.127}, "sites": [["Ni", "2b", "1/3", "2/3", 0], ["Te", "2a", 0, 0, 0.1185], ["Te", "2b", "1/3", "2/3", 0.3819]], "relaxed_in": "r²SCAN+rVV10", "before_relaxation": {"source": "a calculated one from the Open Quantum Materials Database", "space_group": "Cmc2_1", "cell": {"a": 3.852, "b": 6.692, "c": 11.134}, "sites": [["Ni", "4a", 0, 0.2211, 0], ["Te", "4a", 0, 0.1083, 0.3818], ["Te", "4a", 0, 0.4487, 0.6183]]}}, "values": {"formation_energy_eV_per_atom": -0.235, "energy_above_hull_meV_per_atom": 10, "cohesive_energy_eV_per_atom": 3.54, "band_gap_eV": 0.0, "states_at_fermi_level_per_eV_per_atom": 0.52, "unenhanced_sommerfeld_coefficient_mJ_per_K2_per_mol_of_atoms": 1.23, "density_g_per_cm3": 7.44, "volume_Å3_per_atom": 23.34, "magnetic_order": "none", "formation_energy_with_spin_orbit_eV_per_atom": -0.235, "band_gap_with_spin_orbit_eV": 0.0, "states_at_fermi_level_with_spin_orbit_per_eV_per_atom": 0.53, "dimensions_of_bonding": 2, "is_polar": true, "nearest_neighbours_Å": {"Ni–Te": 2.56}, "neighbours": {"Ni": "6 Te (3 at 2.56 and 3 at 2.57 Å) [NiTe₆ octahedron, angles 84 to 96°]", "Te1": "3 Ni at 2.57 Å", "Te2": "3 Ni at 2.56 Å"}, "shortest_distances_of_other_pairs_Å": {"Ni–Ni": 3.81}, "lowest_mixture_of_other_formulas": [{"formula": "Ni23Te42", "space_group": "P-1", "share_of_atoms": 0.942, "formation_energy_eV_per_atom": -0.237, "structure_is_from": "the Materials Project"}, {"formula": "Te", "share_of_atoms": 0.058}], "energy_above_that_mixture_meV_per_atom": -12}, "measured": ["Measured on NiTe2 (P-3m1): Sommerfeld coefficient 1.9 mJ/(K² mol of atoms) (at low temperatures, from the heat capacity, on a single crystal).", "Measured on NiTe2 (P-3m1): Sommerfeld coefficient 1.53 mJ/(K² mol of atoms) (from the low-temperature heat capacity, on a single crystal).", "Measured on NiTe2 (P-3m1): band gap 0 eV (a metal, no gap).", "Measured on NiTe2 (hexagonal, P-3m1): density 7.575 g/cm³ (300 K).", "Measured on NiTe2 (CdI2 type, P-3m1): density 7.65 g/cm³ (powder, pycnometric density, pycnometry).", "Measured on NiTe2 (P-3m1): density 7.72 g/cm³ (directly measured).", "Measured on NiTe2 (P-3m1): formation enthalpy -21 kcal/mol, or -0.304 eV/atom (298 K).", "Measured on NiTe2 (P-3m1): formation enthalpy -0.304 eV/atom (298 K).", "Measured on NiTe2 (P-3m1): formation enthalpy -21 kcal/mol (298 K).", "Measured on NiTe2 (P-3m1): volume 22.94 Å³/atom (diffraction)."], "notes_on_the_results": {"notes": ["DFT reaches this structure both by itself and after a learned potential has taken the relaxation's first steps. No distortion of lower symmetry was looked for, except any that an order of spins or orbitals brings, so the crystal may be unstable against one.", "The crystal's relaxation began in space group Cmc2_1 with 6 atoms in the primitive cell, and ended within 0.03 Å of the higher symmetry of space group P6_3mc.", "Through its 6 Te, Ni shares edges with 6 Ni.", "The strongest bonds, judged by their lengths, form layers, and the shortest contact between those is Te–Te at 3.67 Å.", "The crystal lies 10 meV per atom above another structure of this formula, a measured one (COD 1539163) in space group P-3m1. That structure has a formation energy of −0.245 eV per atom and 22.6 Å³ per atom, and is listed with 3 atoms in its primitive cell. On its own mesh of k-points, that structure's gap is zero in r²SCAN+rVV10.", "No lower state came from starting with parallel or opposed spins."]}, "run_times": {"relaxation_and_ground_state": ["The learned potential PET-OMat, first guess at the structure, which DFT may not use (6 atoms): 10 s on 4 vCPUs (AMD EPYC).", "r²SCAN+rVV10 single point, 7 runs (6 atoms): from 11 s (240 k-points, light settings) to 38 s (300 k-points, spin-polarised, light settings) on 4 vCPUs (Intel Xeon), summing to 2.9 min.", "r²SCAN+rVV10 single point, 5 runs (spin-polarised, light settings): from 7 s (6 atoms, 300 k-points) to 23 s (12 atoms, 120 k-points) on 16 vCPUs, summing to 77 s.", "r²SCAN+rVV10 relaxation, 6 runs (6 atoms): from 9 s (147 k-points, spin-polarised, 7 steps) to 40 s (300 k-points, spin-polarised, 8 steps) on 16 vCPUs, summing to 2.6 min.", "r²SCAN+rVV10 relaxation (6 atoms, 147 k-points, 3 steps): 16 s on 4 vCPUs (Intel Xeon).", "r²SCAN+rVV10 single point with band energies (6 atoms, 300 k-points, bands at 289 k-points): 14 s on 16 vCPUs (Intel Xeon).", "r²SCAN+rVV10 single point with density of states (6 atoms, 192 k-points, 1,536-point k-mesh for the density of states): 17 s on 16 vCPUs (Intel Xeon).", "r²SCAN+rVV10+SOC single point with density of states (6 atoms, 192 k-points, 1,536-point k-mesh for the density of states): 73 s on 16 vCPUs (Intel Xeon).", "Together these used 1.7 vCPU-hours."]}}